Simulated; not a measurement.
{"formula": "SrCuF5", "space_group": "C2/c", "property": "effective masses", "method": {"name": "r²SCAN without spin–orbit coupling or phonons, as the bare bands' conductivity masses, averaged over each edge's carriers at 300 K", "program": "The DFT code and BoltzTraP2 26.3.1", "known_error": "We have no test on magnets or on bands as narrow as its electrons' and holes', whose masses depend strongly on the functional, and whose real carriers often hop as small polarons."}, "notes": ["A carrier's mass is the harmonic mean over directions.", "The distance to the next band is the least at one k-point, among the states within 0.1 eV of the edge.", "Spin–orbit coupling splits a degenerate valence top, and can make the holes' density-of-states mass lighter.", "The moments are held in their order, which a real crystal may have lost at 300 K. Another order, even of nearly the same energy, can halve or double a heavy mass.", "Values are capped at 50 mₑ. A heavier mass is only rough, and the interpolation's noise can make it far too light.", "The remaining notes are on the crystal's structure and ground state.", "r²SCAN can choose the wrong magnetic order, or give one to a crystal that really has none."], "caution": "Some of these results are doubtful; see the notes after them.", "values": {"electron_mass_mₑ": 3.8, "electron_masses_by_direction_mₑ": {"along c": 1.4, "along b": 13, "normal to the bc plane": "over 50"}, "electron_density_of_states_mass_mₑ": 9.3, "effective_density_of_conduction_states_at_300_K_per_cm3": 7.1e+20, "distance_to_the_next_conduction_band_of_its_spin_eV": 0.0, "hole_mass_mₑ": 9.5, "hole_masses_by_direction_mₑ": {"along b": 4.6, "normal to the bc plane": 13, "along c": "over 50"}, "hole_density_of_states_mass_mₑ": 14, "effective_density_of_valence_states_at_300_K_per_cm3": 1.3e+21, "distance_to_the_next_valence_band_of_its_spin_eV": 0.0}, "structure": {"cell": {"a": 9.237, "b": 6.624, "c": 7.688, "beta": 114.76}, "sites": [["Sr", "4e", 0, 0.4523, 0.25], ["Cu", "4a", 0, 0, 0], ["F", "4e", 0, 0.0559, 0.25], ["F", "8f", 0.0195, 0.2809, -0.0226], ["F", "8f", 0.2183, 0.0291, 0.6127]], "relaxed_in": "r²SCAN", "starting_structure": "a calculated one from the Alexandria database"}, "ground_state": {"method": "r²SCAN", "program": "dft", "energy_above_hull_meV_per_atom": 12, "magnetic_order": "antiferromagnetic"}, "notes_on_the_results": {"notes": ["Electrons: 1.43 mₑ along c, 12.9 along b and 200 normal to the bc plane, with a harmonic mean of 3.83. Their density-of-states mass, with all bands and valleys, is 9.27 mₑ. At the edge's own wavevector, the next band of its spin lies 0.01 eV higher. Among the states within 0.1 eV of the edge, that vertical distance falls to zero.", "Holes: 4.58 mₑ along b, 12.7 normal to the bc plane and 52 along c, with a harmonic mean of 9.49. Their density-of-states mass, with all bands and valleys, is 14.1 mₑ. Two bands of one spin meet at the edge, to within 5 meV.", "The gap of these bands, 1.31 eV, is well under HSE06's, 3.48, but HSE06 can overstate the gaps of such compounds, so either may be the nearer.", "The magnetic cell is twice as large as the crystal's primitive cell. That folds the bands, so the next band can be the same one, brought from another wavevector.", "The remaining notes are on the crystal's structure and ground state.", "The crystal's relaxation moved far from the starting structure.", "Against the structure on which the magnetic orders were first compared, the lowest one's relaxation strains the crystal by up to 19.6% and shifts atoms by up to 0.75 Å.", "Without a U, the gap in r²SCAN of a compound with moments on an open d shell can be several times too narrow."]}, "run_times": {"this_property": ["r²SCAN single point with band energies, 7 runs (28 atoms, 100 k-points, spin-polarised): from 33 s (bands at 33 k-points) to 93 s (bands at 279 k-points) on 16 vCPUs (AMD EPYC), summing to 6.5 min.", "BoltzTraP2, band interpolation and Boltzmann transport (28 atoms, 16 bands, 318 irreducible k-points): 8 s on 4 vCPUs (AMD EPYC).", "Together these used 1.7 vCPU-hours."]}}